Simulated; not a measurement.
{"formula": "Cd2TeS", "space_group": "P-4m2", "property": "electronic permittivity and Born charges", "method": {"name": "HSE06 perturbation theory, with the ions held, on the structure from r²SCAN+rVV10", "program": "dft", "known_error": "In our tests of HSE06 on 19 crystals without moments, the electronic permittivity was typically 2% from the measured one, and at worst 35% too low."}, "notes": ["Those differ slightly, which adds to the error of any difference between the runs, and can by itself fail a check.", "The indices and the reflectance, at normal incidence, hold well below the gap and above the vibrations, and the polarisability is by Clausius and Mossotti's relation. A single permittivity is a mean over directions, and the single index and the reflectance follow from the mean electronic permittivity. The principal indices are listed lowest first, and the birefringence is their spread.", "Tensors have x along a and y in the plane of a and b, and a Born tensor is that of the atom at its site's listed position, with a row for each direction of the field.", "The structure's stability wasn't tested in HSE06.", "The values leave out spin–orbit coupling.", "The remaining notes are on the crystal's structure and ground state.", "Without spin–orbit coupling, a narrow gap in r²SCAN+rVV10 of a compound of Sb, Te, Hg or Tl can be too wide as well as too narrow.", "With spin–orbit coupling a gap in r²SCAN+rVV10 is usually too narrow, so it needn't be nearer the real one than the gap without."], "caution": "Some of these results are doubtful; see the notes after them.", "structure": {"cell": {"a": 4.388, "c": 6.136}, "sites": [["Cd", "2g", 0, 0.5, 0.2806], ["Te", "1a", 0, 0, 0], ["S", "1c", 0.5, 0.5, 0.5]], "relaxed_in": "r²SCAN+rVV10", "starting_structure": "a calculated one from the Open Quantum Materials Database"}, "values": {"electronic_permittivity": 6.2, "refractive_index": 2.49, "principal_refractive_indices": [2.482, 2.495, 2.495], "birefringence": 0.013, "reflectance_below_the_gap": 0.182, "electronic_polarisability_Å3_per_formula_unit": 17.9, "electronic_permittivity_tensor": [[6.23, 0, 0], [0, 6.23, 0], [0, 0, 6.16]], "born_charges_e": [{"site": "Cd", "mean": 2.23, "tensor": [[2.28, 0, 0], [0, 2.18, 0], [0, 0, 2.22]]}, {"site": "Te", "mean": -1.93, "tensor": [[-1.83, 0, 0], [0, -1.83, 0], [0, 0, -2.11]]}, {"site": "S", "mean": -2.53, "tensor": [[-2.63, 0, 0], [0, -2.63, 0], [0, 0, -2.34]]}]}, "ground_state": {"method": "r²SCAN+rVV10", "program": "dft", "energy_above_hull_meV_per_atom": 39, "magnetic_order": "none"}, "notes_on_the_results": {"notes": ["The field's first k-mesh was too coarse, so HSE06's response is from a finer one.", "Where the gap without exact exchange is narrow or closed, as it is here, HSE06's electronic permittivity can be far off.", "The remaining notes are on the crystal's structure and ground state.", "Another structure of this formula, one from Alexandria in space group I-42d, lies 19 meV per atom below the crystal."]}, "run_times": {"this_property": ["HSE06 single point (4 atoms, 64 k-points): 11 s on 16 vCPUs (AMD EPYC).", "HSE06 DFPT permittivity and Born charges with their ground state (4 atoms, 64 k-points): 2.6 min on 16 vCPUs (AMD EPYC).", "r²SCAN DFPT permittivity and Born charges with their ground state (4 atoms, 64 k-points): 42 s on 4 vCPUs (AMD EPYC).", "r²SCAN DFPT permittivity and Born charges with their ground state (4 atoms, 245 k-points, 700-point k-mesh for the density and further k-points of its own for the field's response): 52 s on 4 vCPUs (AMD EPYC).", "HSE06 DFPT permittivity and Born charges with their ground state (4 atoms, 256 k-points, further k-points of its own for the field's response): 88 s on 32 vCPUs (AMD EPYC).", "Together these used 98 vCPU-minutes."]}}